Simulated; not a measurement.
{"formula": "NbMn2", "space_group": "P6_3/mmc", "property": "relaxed structure and ground state", "method": {"name": "PBEsol", "program": "dft", "in_general": "The crystal is relaxed with density functional theory in a plane-wave PAW code, using PBEsol, a GGA functional, with spin. DFT starts from a learned potential's guess (PET-MAD or PET-OMat) where that lies near the starting structure, and from the starting structure too where the guess goes far. A few collinear magnetic orders are tried wherever a moment survives, and the relaxation keeps the starting symmetry unless such an order lowers it. All this is at 0 K, for perfectly ordered crystals, without zero-point energy, spin–orbit coupling, a Hubbard U or long-range dispersion forces."}, "values": {"volume_Å3_per_atom": 12.72, "density_g_per_cm3": 8.83, "formation_energy_eV_per_atom": -0.145, "band_gap_eV": 0.0, "magnetic_order": "antiferromagnetic", "net_spin_moment_μB_per_formula_unit": 0.0, "largest_atomic_spin_moment_μB": 0.32}, "structure": {"cell": {"a": 4.753, "c": 7.799}, "sites": [["Nb", "4f", "1/3", "2/3", 0.0622], ["Mn", "2a", 0, 0, 0], ["Mn", "6h", 0.8287, 0.6574, 0.25]], "relaxed_in": "PBEsol", "starting_structure": "a calculated one from the Materials Project", "before_relaxation": {"space_group": "P6_3/mmc", "cell": {"a": 5.088, "c": 7.937}, "sites": [["Nb", "4f", "1/3", "2/3", 0.0601], ["Mn", "2a", 0, 0, 0], ["Mn", "6h", 0.8302, 0.6604, 0.25]]}}, "notes_on_the_results": {"notes": ["Relaxed NbMn₂: space group P6_3/mmc, 12 atoms in the primitive cell, 12.72 Å³ per atom, 8.83 g/cm³", "Neighbours: Nb has 12 Mn (3 at 2.78 and 9 at 2.79 Å) and 4 Nb (3 at 2.91 and 1 at 2.93 Å). Mn1 has 6 Mn at 2.41 Å and 6 Nb at 2.79 Å [icosahedron]. Mn2 has 6 Mn (2 at 2.31, 2 at 2.41 and 2 at 2.44 Å) and 6 Nb (2 at 2.78 and 4 at 2.79 Å) [icosahedron].", "Formation energy: −0.145 eV per atom, from bcc Nb (space group Im-3m) and α-Mn (space group I-43m, taken as ferrimagnetic, unlike the real metal).", "Magnetism: undecided, since the lowest states are too close to rank with confidence. The results here are for one of them, which is antiferromagnetic, with no net moment. Spins are parallel out to 3.90 Å, and opposed in half of the Mn1–Mn2 pairs at 4.10 Å and in all of the Mn2–Mn2 pairs at 4.12 Å. The moments within atomic spheres, whose radii are about 0.4 of each atom's shortest bond and so grow with it, are Mn1 ±0.32; Mn2 ±0.24 and ±0.12 μB. DFT often gives a metal weak moments that the real one lacks, so these may not be real.", "This is the lowest state found from 31 collinear starts. With each relaxed and with the full k-points, this state lies 0.4 meV per magnetic atom below the state without moments. The atoms that count as magnetic here are 3/4 of the Mn.", "Band gap (PBEsol): none, so it is a metal. The density of states at the Fermi level, averaged over about 0.1 eV, is 1.55 per eV per atom."]}, "run_times": {"this_calculation": ["PBEsol single point, 21 runs (12 atoms): from 7 s (75 k-points, spin-polarised) to 2.2 min (320 k-points, spin-polarised, light settings) on 4 vCPUs, summing to 12 min.", "PBEsol single point, 14 runs (spin-polarised): from 10 s to 64 s (both of those: 12 atoms, 320 k-points, light settings) on 16 vCPUs, summing to 6.7 min.", "PBEsol relaxation, 7 runs (spin-polarised): from 12 s (12 atoms, 320 k-points, 8 steps) to 4.0 min (24 atoms, 378 k-points, 7 steps) on 16 vCPUs, summing to 6.5 min.", "PBEsol single point (12 atoms, 245 k-points, spin-polarised, light settings): 26 s on 4 vCPUs (Intel Xeon).", "PBEsol single point (12 atoms, 245 k-points, spin-polarised, light settings): 2.1 min on 16 vCPUs (AMD EPYC).", "PBEsol single point with band energies (24 atoms, 378 k-points, bands at 160 k-points, spin-polarised): 68 s on 16 vCPUs (Intel Xeon).", "Together these used 5.2 vCPU-hours."]}}